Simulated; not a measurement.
{"series": "Knocking atoms off Si(100)-(2×1), with one H on each dimer atom, then modified (added HCl: 4 in the cell, or 3.4 per nm²), along the normal", "what_changes": "the kicked atoms", "about": "These values are gathered from the members' own records, and the series may have further members that aren't given here. A pair of members is compared in the methods that have both. The methods disagree on it if two put it in opposite orders, each by more than any stated margin, and it's otherwise too close to tell if one is within that margin. Signs are counted likewise. A percentage is null where the mean size is within the margin. Agreement between methods doesn't show that they're right.", "quantities": [{"quantity": "the least kick that takes it off, in eV", "methods_and_checks": ["Molecular dynamics in r²SCAN in VASP, on few k-points, with each threshold found to within 3%. Where surfaces are compared, each has one site, chosen for its few bonds to the host, and beside a foreign atom if any is. It needn't be the easiest site. A group's atoms all get the same velocity, and the threshold for a recoil of just one of them could be quite different. A sample was searched again in other functionals. Three thresholds in r²SCAN were checked against electron-beam damage. A threshold's largest part is the energy to free an atom, which was checked by 24 elements' cohesive energies, without zero-point or spin–orbit terms. In r²SCAN those are a mean of 0.36 eV (6%) off, and the differences between elements 0.51 eV (25%), of which 94% have the right sign. The three thresholds meet the marks that were set beforehand, but those differences miss theirs, of 20%, so a comparison between elemental solids is rough."], "members": [{"member": "Cl from atom 61, with 1 bond to Si", "note": "Cl₃Si leaves.", "r²SCAN": 4.64}, {"member": "H from atom 64, with 1 bond to Si", "r²SCAN": 3.61}, {"member": "SiCl₃ from atom 76, with 1 bond to Si", "r²SCAN": 4.19}]}, {"quantity": "the frozen removal energy, in eV", "methods_and_checks": ["In VASP, on few k-points. The energy to take the kicked atoms far away with every atom frozen, theirs and the slab's, as single points on the r²SCAN structure. The slab and the free atoms are each neutral, and each the lowest that a few starting spins led to. The other methods start from r²SCAN's electronic states, and only rVV10 has long-range dispersion. Nothing relaxes, so it's more than a desorption energy. It can't be measured."], "members": [{"member": "Cl from atom 61, with 1 bond to Si", "r²SCAN": 4.45, "r²SCAN+rVV10": 4.54, "PBEsol": 4.71, "RPBE": 4.19, "HSE06": 4.46}, {"member": "H from atom 64, with 1 bond to Si", "r²SCAN": 3.5, "r²SCAN+rVV10": 3.51, "PBEsol": 3.5, "RPBE": 3.32, "HSE06": 3.48}, {"member": "SiCl₃ from atom 76, with 1 bond to Si", "r²SCAN": 2.91, "r²SCAN+rVV10": 3.21, "PBEsol": 3.01, "RPBE": 2.37, "HSE06": 2.86}], "agreement": {"margin": 0.1, "all methods": {"on_each_member's_sign": {"agree": 3, "disagree": 0}, "on_each_pair's_order": {"agree": 3, "disagree": 0}}, "r²SCAN+rVV10 against r²SCAN": {"on_each_member's_sign": {"agree": 3, "disagree": 0}, "on_each_pair's_order": {"agree": 3, "disagree": 0}, "mean_difference": 0.133, "mean_absolute_difference_as_percent_of_the_mean_size": 3.7, "mean_absolute_difference_in_changes_between_members_as_percent_of_their_mean_size": 18.8}, "PBEsol against r²SCAN": {"on_each_member's_sign": {"agree": 3, "disagree": 0}, "on_each_pair's_order": {"agree": 3, "disagree": 0}, "mean_difference": 0.12, "mean_absolute_difference_as_percent_of_the_mean_size": 3.3, "mean_absolute_difference_in_changes_between_members_as_percent_of_their_mean_size": 16.9}, "RPBE against r²SCAN": {"on_each_member's_sign": {"agree": 3, "disagree": 0}, "on_each_pair's_order": {"agree": 3, "disagree": 0}, "mean_difference": -0.327, "mean_absolute_difference_as_percent_of_the_mean_size": 9.0, "mean_absolute_difference_in_changes_between_members_as_percent_of_their_mean_size": 23.4}, "HSE06 against r²SCAN": {"on_each_member's_sign": {"agree": 3, "disagree": 0}, "on_each_pair's_order": {"agree": 3, "disagree": 0}, "mean_difference": -0.02, "mean_absolute_difference_as_percent_of_the_mean_size": 0.7, "mean_absolute_difference_in_changes_between_members_as_percent_of_their_mean_size": 3.9}}}]}